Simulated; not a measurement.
{"formula": "Mg15Bi", "space_group": "P-6m2", "property": "relaxed structure and formation energy", "method": {"name": "r²SCAN", "program": "dft", "known_error": "On alloys and other crystals with few anions or none in our tests, it missed measured formation enthalpies by 0.05 eV per atom and volumes by 1.5% on average. Its competing phases and elements may have used any of our builds. Put on one zero, their energies agreed within 0.13 meV per atom in nine of ten, but about one magnetic run in fifty ended in another state."}, "notes": ["A learned potential took the relaxation's first steps, and DFT finished it. No distortion of lower symmetry was looked for, except any that an order of spins or orbitals brings, so the crystal may be unstable against one.", "The values with spin–orbit coupling rest on a further run, with no atom moved. All the others leave it out.", "The hull is built from a list of measured and predicted phases of these elements, in the same method. Most of those were relaxed by a learned potential and then loosely by DFT, which in a few left the potential's cell as it was.", "Without spin–orbit coupling, which lowers free atoms of Tl, Pb, Bi and Po, the cohesive energy is too high.", "The states at the Fermi level are averaged over about 0.1 eV.", "A label such as Mg1 counts that element's sites, in the structure's order.", "The formation energy is relative to hcp Mg and rhombohedral Bi.", "Our list of phases has no other structure of this formula, so none was compared.", "The relaxed crystal is itself among the listed phases, one from the Materials Project."], "structure": {"cell": {"a": 6.395, "c": 10.392}, "sites": [["Mg", "1a", 0, 0, 0], ["Mg", "2h", "1/3", "2/3", 0.2493], ["Mg", "3j", 0.5001, 0.4999, 0], ["Mg", "3k", 0.4989, 0.5011, 0.5], ["Mg", "6n", 0.8311, 0.1689, 0.247], ["Bi", "1b", 0, 0, 0.5]], "relaxed_in": "r²SCAN", "before_relaxation": {"source": "a calculated one from the Materials Project", "space_group": "P-6m2", "cell": {"a": 6.391, "c": 10.319}, "sites": [["Mg", "1a", 0, 0, 0], ["Mg", "2h", "1/3", "2/3", 0.2498], ["Mg", "3j", 0.5001, 0.4999, 0], ["Mg", "3k", 0.4999, 0.5001, 0.5], ["Mg", "6n", 0.8303, 0.1697, 0.246], ["Bi", "1b", 0, 0, 0.5]]}}, "values": {"formation_energy_eV_per_atom": -0.015, "energy_above_hull_meV_per_atom": 36, "cohesive_energy_eV_per_atom": 1.76, "band_gap_eV": 0.0, "states_at_fermi_level_per_eV_per_atom": 0.37, "unenhanced_sommerfeld_coefficient_mJ_per_K2_per_mol_of_atoms": 0.87, "density_g_per_cm3": 2.59, "volume_Å3_per_atom": 23.0, "magnetic_order": "none", "formation_energy_with_spin_orbit_eV_per_atom": -0.009, "band_gap_with_spin_orbit_eV": 0.0, "states_at_fermi_level_with_spin_orbit_per_eV_per_atom": 0.37, "dimensions_of_bonding": 3, "is_polar": false, "nearest_neighbours_Å": {"Mg–Mg": 3.15, "Mg–Bi": 3.2}, "neighbours": {"Mg1": "12 Mg (6 at 3.18 and 6 at 3.20 Å) [anticuboctahedron]", "Mg2": "12 Mg (3 at 3.18, 3 at 3.19 and 6 at 3.20 Å) [anticuboctahedron]", "Mg3": "12 Mg (4 at 3.15, 2 at 3.18 and 6 at 3.20 Å) [anticuboctahedron]", "Mg4": "10 Mg at 3.18 to 3.22 Å and 2 Bi at 3.20 Å [anticuboctahedron]", "Mg5": "11 Mg at 3.15 to 3.24 Å and 1 Bi at 3.23 Å [anticuboctahedron]", "Bi": "12 Mg (6 at 3.20 and 6 at 3.23 Å) [anticuboctahedron]"}, "lowest_mixture_of_other_formulas": [{"formula": "Mg", "share_of_atoms": 0.844}, {"formula": "Mg3Bi2", "space_group": "Ia-3", "share_of_atoms": 0.156, "formation_energy_eV_per_atom": -0.324, "structure_is_from": "the Materials Project"}], "energy_above_that_mixture_meV_per_atom": 36}, "notes_on_the_results": {"notes": ["No moments survive from a start with parallel spins."]}, "run_times": {"relaxation_and_ground_state": ["The learned potential PET-MAD, first guess at the structure, which DFT may not use (16 atoms): 20 s on 4 vCPUs (AMD EPYC).", "r²SCAN single point, 3 runs (16 atoms): from 19 s (144 k-points, light settings) to 34 s (144 k-points, spin-polarised, light settings) on 4 vCPUs (AMD EPYC), summing to 81 s.", "r²SCAN single point (16 atoms, 847 k-points): 33 s on 16 vCPUs (AMD EPYC).", "r²SCAN relaxation, 2 runs (16 atoms, 4 steps): 9 s (144 k-points) and 29 s (847 k-points) on 16 vCPUs (AMD EPYC).", "r²SCAN single point with band energies (16 atoms, 144 k-points, bands at 88 k-points): 19 s on 16 vCPUs (AMD EPYC).", "r²SCAN single point with density of states (16 atoms, 75 k-points, 600-point k-mesh for the density of states): 11 s on 16 vCPUs (AMD EPYC).", "r²SCAN+SOC single point with density of states (16 atoms, 75 k-points, 600-point k-mesh for the density of states): 32 s on 16 vCPUs (AMD EPYC).", "Together these used 42 vCPU-minutes."]}}